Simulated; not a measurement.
{"formula": "Tl2PbCl2F2", "space_group": "I4/mmm", "property": "spin–orbit splittings at the band edges", "method": {"name": "r²SCAN with spin–orbit coupling", "program": "dft", "known_error": "In our tests on 11 semiconductors with no atom heavier than tellurium, r²SCAN's split-off energies were typically 5% under the measured ones (in Carrier and Wei, arXiv:cond-mat/0403409), while its gaps are usually too narrow, and its spin splittings have had only one test against measurement (Sakano et al., arXiv:1205.3005)."}, "notes": ["The bands, and so the gap, were made self-consistent with spin–orbit coupling, with no atom moved.", "The crystal has an inversion, which with time reversal keeps every level twofold, so no band's spins are split.", "Coordinates of k are in the reciprocal axes of the conventional cell.", "The remaining notes are on the crystal's structure and ground state.", "Without spin–orbit coupling, the gap in r²SCAN+rVV10 of a halide of Tl or Pb is typically about 10% too narrow.", "With spin–orbit coupling a gap in r²SCAN+rVV10 is usually too narrow, so it needn't be nearer the real one than the gap without."], "values": {"r²SCAN_gap_without_the_coupling_eV": 2.91, "r²SCAN_gap_with_the_coupling_eV": 2.55, "valence_top_at": "zone-boundary point k = (0.5, 0.5, 0)", "conduction_bottom_at": "zone-boundary point k = (0.5, 0.5, 0)", "valence_spin_splitting_meV": 0, "valence_spin_splitting_coefficient_α_eV_Å": 0, "conduction_spin_splitting_meV": 0, "conduction_spin_splitting_coefficient_α_eV_Å": 0}, "structure": {"cell": {"a": 4.72, "c": 16.18}, "sites": [["Tl", "4e", 0, 0, 0.3648], ["Pb", "2a", 0, 0, 0], ["Cl", "4e", 0, 0, 0.1792], ["F", "4c", 0, 0.5, 0]], "relaxed_in": "r²SCAN+rVV10", "starting_structure": "a calculated one from the Alexandria database"}, "ground_state": {"method": "r²SCAN+rVV10", "program": "dft", "energy_above_hull_meV_per_atom": 85, "magnetic_order": "none"}, "notes_on_the_results": {"notes": ["Without the coupling, neither edge is a threefold level that lies clear of the other bands, so no split-off energy is given."]}, "run_times": {"this_property": ["r²SCAN single point, 2 runs (7 atoms): 10 s (75 k-points) and 14 s (243 k-points) on 4 vCPUs (Intel Xeon).", "r²SCAN single point with band energies, 3 runs (7 atoms, 75 k-points): from 7 s (bands at 9 k-points) to 10 s (bands at 40 k-points) on 4 vCPUs (Intel Xeon), summing to 24 s.", "r²SCAN+SOC single point with band energies (7 atoms, 75 k-points, with a search for the band edges over many further k-points): 10 s on 16 vCPUs (Intel Xeon).", "Together these used 5.9 vCPU-minutes."]}}